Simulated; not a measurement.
{"formula": "C19H13ClN2", "space_group": "P-1", "property": "effective masses", "method": {"name": "r²SCAN+rVV10 without spin–orbit coupling or phonons, as the bare bands' conductivity masses, averaged over each edge's carriers at 300 K", "program": "The DFT code and BoltzTraP2 26.3.1"}, "notes": ["A carrier's mass is the harmonic mean over directions.", "The distance to the next band is the least at one k-point, among the states within 0.1 eV of the edge.", "A density-of-states mass gives the effective density of states at 300 K, and can lie under the conductivity mass where a band isn't parabolic.", "Coordinates of k are in the reciprocal axes of the conventional cell.", "The remaining notes are on the crystal's structure and ground state.", "In a crystal of molecules, the gap in r²SCAN+rVV10 was typically 35 to 45% narrower than by G₀W₀ in our tests."], "structure": {"cell": {"a": 3.886, "b": 11.511, "c": 15.571, "alpha": 91, "beta": 95.22, "gamma": 96.51}, "sites": [["C", "2i", 0.0179, 0.3697, 0.3666], ["C", "2i", 0.0178, 0.6088, 0.7887], ["C", "2i", 0.0478, 0.8414, 0.2112], ["C", "2i", 0.0654, 0.8328, 0.5768], ["C", "2i", 0.0752, 0.7033, 0.5578], ["C", "2i", 0.0748, 0.8472, 0.0332], ["C", "2i", 0.0941, 0.6751, 0.7171], ["C", "2i", 0.1075, 0.2466, 0.9296], ["C", "2i", 0.1244, 0.2497, 0.841], ["C", "2i", 0.1671, 0.5014, 0.2225], ["C", "2i", 0.2, 0.481, 0.3766], ["C", "2i", 0.2357, 0.937, 0.1757], ["C", "2i", 0.243, 0.9383, 0.0861], ["C", "2i", 0.2747, 0.5471, 0.3052], ["C", "2i", 0.2768, 0.792, 0.7271], ["C", "2i", 0.4284, 0.0325, 0.2287], ["C", "2i", 0.4381, 0.9728, 0.6846], ["C", "2i", 0.4376, 0.0683, 0.6305], ["C", "2i", 0.4675, 0.8532, 0.797], ["H", "2i", 0.0304, 0.8377, 0.2801], ["H", "2i", 0.0871, 0.8485, 0.964], ["H", "2i", 0.0994, 0.6444, 0.8532], ["H", "2i", 0.0982, 0.3227, 0.5001], ["H", "2i", 0.1795, 0.8852, 0.5267], ["H", "2i", 0.2014, 0.1473, 0.4201], ["H", "2i", 0.2275, 0.5511, 0.1661], ["H", "2i", 0.2699, 0.323, 0.813], ["H", "2i", 0.3386, 0.6904, 0.5427], ["H", "2i", 0.2852, 0.5162, 0.4411], ["H", "2i", 0.3892, 1.011, 0.0577], ["H", "2i", 0.418, 0.6336, 0.3148], ["H", "2i", 0.4639, 0.1837, 0.1414], ["N", "2i", 0.2645, 0.8648, 0.6593], ["N", "2i", 0.4356, 0.1499, 0.5875], ["Cl", "2i", 0.319, 0.3619, 0.9945]], "relaxed_in": "r²SCAN+rVV10", "starting_structure": "a measured one from the Crystallography Open Database"}, "values": {"electron_mass_mₑ": 3.2, "electron_masses_by_direction_mₑ": {"normal to the ac plane": 1.9, "at 11° from the normal to the bc plane": 4.4, "at 9° from c": 6.1}, "electron_density_of_states_mass_mₑ": 2.7, "effective_density_of_conduction_states_at_300_K_per_cm3": 1.1e+20, "conduction_bottom_at": "zone-boundary point k = (0.5, 0, 0)", "distance_to_the_next_conduction_band_eV": 0.07, "hole_mass_mₑ": 16, "hole_masses_by_direction_mₑ": {"at 20° from [111]": 10, "at 22° from a": 16, "at 8° from [01−1]": 30}, "hole_density_of_states_mass_mₑ": 8.2, "effective_density_of_valence_states_at_300_K_per_cm3": 5.9e+20, "valence_top_at": "zone-boundary point k = (0.5, 0, 0)", "distance_to_the_next_valence_band_eV": 0.01}, "ground_state": {"method": "r²SCAN+rVV10", "program": "dft", "energy_above_hull_meV_per_atom": 235, "magnetic_order": "none"}, "notes_on_the_results": {"notes": ["The remaining notes are on the crystal's structure and ground state.", "Its volume ends 7% smaller than in the measured structure from which it began. The calculation leaves out thermal and zero-point expansion."], "on_the_method": {"known_error": "We have no test on crystals of molecules or on bands as narrow as its electrons' and holes', whose masses depend strongly on the functional, and whose real carriers often hop as small polarons."}}, "run_times": {"this_property": ["r²SCAN+rVV10 single point with band energies, 6 runs (70 atoms, 16 k-points): from 7 s (bands at 1 k-point) to 65 s (bands at 320 k-points) on 16 vCPUs, summing to 3.4 min.", "BoltzTraP2, band interpolation and Boltzmann transport (70 atoms, 4 bands, 274 irreducible k-points): 3 s on 4 vCPUs (Intel Xeon).", "Together these used 55 vCPU-minutes."]}}